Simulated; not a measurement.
{"formula": "LuFe2O4", "space_group": "Pm", "property": "electric field gradients and quadrupole couplings", "method": {"name": "r²SCAN+U (U = 2.5 eV on Fe)", "program": "dft", "known_error": "In our tests on 74 crystals, none a known magnet or with a U, 83 quadrupole couplings lay typically 10% from the measured ones, but small ones can be far off, and in four salts with nearly degenerate d orbitals Fe's Mössbauer splittings were mostly 1.6 to 3 times too large."}, "notes": ["The gradients are for atoms at rest. Vzz is the tensor's principal value of largest size. A coupling is the size of eQVzz/h, for the isotope's tabulated quadrupole moment Q (Stone, IAEA, INDC(NDS)-0833, 2021). A site's number counts its element's sites in the structure's order.", "Spin–orbit coupling is left out, which can move the gradients at and beside Lu. In our tests it moved some heavy elements' by next to nothing, and Bi's in Bi₂Se₃ by over half.", "The gradients are those of the magnetic state, whose order, uneven filling of the orbitals or slight distortion can give a site a gradient or an asymmetry that the structure's symmetry forbids. Where it makes a site's atoms differ, the largest is given. An NQR line leaves out the hyperfine field of that order, which would split it.", "The remaining notes are on the crystal's structure and ground state.", "In our tests on oxides, the gap in r²SCAN with a U missed measured ones by 0.5 eV on average, and was about as often too wide as too narrow.", "r²SCAN+U can choose the wrong magnetic order, or give one to a crystal that really has none."], "caution": "Some of these results are doubtful; see the notes after them.", "values": {"sites": {"Lu1": {"Vzz_1e21_V_per_m2": -20.1, "asymmetry": 0.83, "isotope": "175Lu", "quadrupole_coupling_size_MHz": 1695, "highest_NQR_line_MHz": 337}, "Lu2": {"Vzz_1e21_V_per_m2": -20.0, "asymmetry": 0.81, "isotope": "175Lu", "quadrupole_coupling_size_MHz": 1686, "highest_NQR_line_MHz": 336}, "Fe1": {"Vzz_1e21_V_per_m2": 7.57, "asymmetry": 0.3}, "Fe2": {"Vzz_1e21_V_per_m2": -6.56, "asymmetry": 0.54}, "Fe3": {"Vzz_1e21_V_per_m2": 4.39, "asymmetry": 0.87}, "Fe4": {"Vzz_1e21_V_per_m2": 5.43, "asymmetry": 0.29}, "O1": {"Vzz_1e21_V_per_m2": 2.21, "asymmetry": 0.08, "Vzz_axis": "along b", "isotope": "17O", "quadrupole_coupling_size_MHz": 1.37, "highest_NQR_line_MHz": 0.409}, "O2": {"Vzz_1e21_V_per_m2": 2.13, "asymmetry": 0.21, "Vzz_axis": "towards a neighbouring Fe", "isotope": "17O", "quadrupole_coupling_size_MHz": 1.32, "highest_NQR_line_MHz": 0.392}, "O3": {"Vzz_1e21_V_per_m2": 3.17, "asymmetry": 0.69, "Vzz_axis": "along b", "isotope": "17O", "quadrupole_coupling_size_MHz": 1.96, "highest_NQR_line_MHz": 0.547}, "O4": {"Vzz_1e21_V_per_m2": 2.17, "asymmetry": 0.24, "Vzz_axis": "along c (towards a neighbouring Fe)", "isotope": "17O", "quadrupole_coupling_size_MHz": 1.35, "highest_NQR_line_MHz": 0.399}, "O5": {"Vzz_1e21_V_per_m2": 2.64, "asymmetry": 0.25, "Vzz_axis": "towards a neighbouring Fe", "isotope": "17O", "quadrupole_coupling_size_MHz": 1.63, "highest_NQR_line_MHz": 0.484}, "O6": {"Vzz_1e21_V_per_m2": 1.36, "asymmetry": 0.66, "Vzz_axis": "at 84° to its shortest bond (to Fe)", "isotope": "17O", "quadrupole_coupling_size_MHz": 0.842, "highest_NQR_line_MHz": 0.235}, "O7": {"Vzz_1e21_V_per_m2": 1.84, "asymmetry": 0.21, "Vzz_axis": "along c (towards a neighbouring Fe)", "isotope": "17O", "quadrupole_coupling_size_MHz": 1.14, "highest_NQR_line_MHz": 0.339}, "O8": {"Vzz_1e21_V_per_m2": 3.42, "asymmetry": 0.94, "Vzz_axis": "along b", "isotope": "17O", "quadrupole_coupling_size_MHz": 2.12, "highest_NQR_line_MHz": 0.565}}}, "structure": {"cell": {"a": 5.82, "b": 3.249, "c": 8.389, "beta": 100.3}, "sites": [["Lu", "1a", 0, 0, 0], ["Lu", "1b", 0.4623, 0.5, 0.8685], ["Fe", "1a", 0.123, 0, 0.5658], ["Fe", "1a", 0.6607, 0, 0.5723], ["Fe", "1b", 0.3322, 0.5, 0.3062], ["Fe", "1b", 0.7997, 0.5, 0.293], ["O", "1a", 0.0861, 0, 0.313], ["O", "1a", 0.2049, 0, 0.8014], ["O", "1a", 0.5611, 0, 0.3299], ["O", "1a", 0.6895, 0, 0.7999], ["O", "1b", 0.2609, 0.5, 0.0732], ["O", "1b", 0.3939, 0.5, 0.5581], ["O", "1b", 0.7742, 0.5, 0.0631], ["O", "1b", 0.8711, 0.5, 0.539]], "relaxed_in": "r²SCAN+U (U = 2.5 eV on Fe)", "starting_structure": "a calculated one from the Open Quantum Materials Database"}, "ground_state": {"method": "r²SCAN+U", "program": "dft", "energy_above_hull_meV_per_atom": 27, "magnetic_order": "antiferromagnetic"}, "notes_on_the_results": {"notes": ["By Löwdin's projections, O3's p orbital along the axis of Vzz holds 1.71 electrons, and the two across it 1.76 each on average; O5's p orbital along the axis of Vzz holds 1.66 electrons, and the two across it 1.70 each on average; O8's p orbital along the axis of Vzz holds 1.71 electrons, and the two across it 1.76 each on average. These counts move charge from anions to cations, so they compare only between sites with like neighbours, and to about 0.03 electron. In our tests an imbalance of under 0.2 electron followed the gradient poorly.", "Where the asymmetry is near 1, Vzz's sign and axis say little.", "The remaining notes are on the crystal's structure and ground state.", "Another structure of this formula, one from the Materials Project in space group P-1, lies 7 meV per atom below the crystal.", "The lowest calculated mixture of competing phases rests on the fitted energy of Fe, with which that metal's compounds are usually off by 0.1 eV for each of its atoms, and seldom by over 0.3. Alloys and other metal-rich compounds of Fe are left out in r²SCAN+U, and one of them might lower the mixture.", "In its magnetic order, a distortion shifts atoms by up to 0.02 Å, which is averaged out in the structure that is given.", "The electrons with a U may settle in several states, and this is the lowest that a search found in this cell."]}, "run_times": {"this_property": ["r²SCAN+U single point with electric field gradients (28 atoms, 126 k-points, spin-polarised): 97 s on 16 vCPUs (AMD EPYC).", "r²SCAN+U single point (28 atoms, 126 k-points, spin-polarised): 2.3 min on 16 vCPUs (AMD EPYC).", "Together these used 63 vCPU-minutes."]}}